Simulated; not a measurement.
{"material": "amorphous Si₇₈B₁₄Ca₈ oxynitride with 78% N", "family": "silicate glasses and oxynitrides", "design": {"base": "Si", "second": "B", "second_percent": 14, "third": "Ca", "third_percent": 8, "fourth": null, "fourth_percent": 0, "nitrogen": 78}, "nominal_atomic_percent": {"B": 6.01, "Ca": 3.43, "N": 44.54, "O": 12.56, "Si": 33.46}, "method": "One cell of this glass, which learned potentials quenched from the melt and DFT then relaxed. One cell's values scatter about the glass's. Springs kept the hot anions from pairing. So fast a quench leaves more disorder than a real glass has, and the composition may really crystallise or unmix. VASP then calculated the cells in r²SCAN+rVV10 at one k-point, without spin. A learned potential proposes how the ions follow a strain or a field, and directions in which it slides are pinned. That can leave one cell's modulus a fifth too high. The moduli are Voigt's averages, an upper bound. Neighbours are counted within 1.32 times the cation's usual distance to its three nearest anions, and their means are over the cations. The mean bond length averages each kind of bond's median. The formation energy is from the elements' crystals and molecules, with no correction. The electrons' responses are plain r²SCAN's. The spectrum is of independent electrons on a finer mesh, with the empty bands raised by HSE06's shift. Tauc's line is fitted where α is 30,000 to 200,000 per cm, and no gap is given where it ends well below the cells' lowest transitions. The index is at 633 nm, from ε∞ in a finite field, with that spectrum's dispersion.", "check_against_measurements": {"summary": "Against measurements on dense films and bulk glasses of oxides and oxynitrides, this method's mean error, and its root-mean-square error in a change, were: density 1% low and 5% (45 cases); Young's modulus 18% low and 21% (29 cases); index 1% high and 3% (34 cases); dielectric constant κ 3% low and 37% (76 cases); Tauc gap 13% low and 23% (31 cases, and 1 with no value). Over amorphous materials of all sorts, they were 1% high and 2% for 50 bond lengths, and 1% high and 13% for 53 coordination numbers. No formation energy or thermal conductivity was compared.", "properties": {"density": {"bar": "met", "least_change_taken_as_resolved": "12%"}, "Young's modulus": {"bar": "missed, with an error in a change of 21% (23% among films), against a bar of 11% and 64% for predicting no change", "least_change_taken_as_resolved": "26%"}, "refractive index": {"bar": "missed, with an error in a change of 4.1% among films, against a bar of 3.5% and 19% for predicting no change", "least_change_taken_as_resolved": "7%"}, "dielectric constant κ": {"bar": "missed, with an error in a change of 37% (45% among films), against a bar of 15% and 90% for predicting no change", "least_change_taken_as_resolved": "45%"}, "Tauc gap": {"bar": "missed, with an error in a change of 23%, against a bar of 9% and 39% for predicting no change", "least_change_taken_as_resolved": "26%"}, "mean bond length": {"bar": "missed, with an error in a change of 2.7% among films, against a bar of 2% and 22% for predicting no change", "least_change_taken_as_resolved": "4%"}, "mean coordination number": {"bar": "missed, with an error in a change of 13% (15% among films), against a bar of 10% and 69% for predicting no change", "least_change_taken_as_resolved": "17%"}}}, "atoms_in_the_cell": {"B": 6, "Ca": 3, "N": 44, "O": 12, "Si": 33}, "density_g_per_cm3": 2.967, "youngs_modulus_gpa": 205.11, "mean_coordination": 4.095, "mean_bond_length_angstrom": 1.792, "formation_energy_ev_per_atom": -1.421, "bulk_modulus_gpa": 134.141, "shear_modulus_gpa": 82.363, "failures": [], "structure_from_the_learned_potential": {"cubic_cell_side_angstrom": 10.246, "positions_angstrom": {"B": [[8.448, 9.242, 2.147], [0.04, 5.073, 7.35], [2.834, 9.603, 7.237], [5.345, 1.706, 7.236], [4.337, 8.696, 9.276], [4.783, 8.384, 6.594]], "Ca": [[5.744, 10.075, 2.176], [6.8, 3.596, 9.107], [3.448, 4.112, 9.273]], "N": [[5.637, 6.86, 3.898], [0.505, 5.2, 8.727], [5.471, 3.342, 3.274], [2.309, 9.57, 5.861], [3.802, 6.883, 1.791], [0.415, 4.053, 1.095], [4.867, 9.141, 5.366], [1.714, 0.857, 1.711], [0.828, 7.85, 8.483], [1.091, 5.623, 6.472], [7.596, 5.42, 2.746], [5.193, 4.679, 0.648], [5.075, 2.576, 6.083], [0.312, 5.776, 3.341], [8.126, 8.166, 8.787], [7.972, 2.491, 6.873], [5.205, 7.286, 9.402], [4.965, 2.1, 8.541], [7.76, 9.519, 0.897], [3.02, 8.75, 10.175], [6.248, 0.85, 4.169], [0.075, 2.267, 8.57], [3.156, 6.118, 8.268], [6.504, 4.742, 5.489], [7.671, 9.113, 5.929], [5.42, 9.648, 9.833], [1.706, 3.747, 4.292], [9.794, 0.017, 6.868], [8.235, 6.617, 5.038], [9.5, 6.765, 0.535], [8.542, 3.815, 4.341], [2.576, 6.691, 4.321], [3.459, 1.341, 4.345], [7.884, 8.381, 3.163], [5.532, 7.145, 6.666], [9.34, 1.554, 0.783], [0.214, 9.436, 0.007], [8.112, 0.523, 8.606], [2.102, 0.125, 8.218], [2.852, 3.595, 1.825], [4.4, 1.809, 1.031], [3.964, 8.836, 7.713], [0.095, 8.446, 4.714], [6.39, 7.368, 1.182]], "O": [[2.298, 2.306, 9.641], [9.576, 9.897, 2.511], [6.752, 1.669, 0.291], [5.32, 4.816, 7.82], [1.405, 8.079, 2.272], [3.646, 8.927, 3.172], [3.708, 4.865, 5.726], [2.1, 2.36, 6.708], [8.771, 4.047, 9.89], [5.951, 0.515, 6.962], [9.004, 4.853, 6.969], [0.776, 1.112, 4.762]], "Si": [[9.926, 2.879, 10.206], [2.008, 2.165, 5.011], [4.734, 6.422, 8.002], [8.38, 9.408, 7.574], [9.093, 1.513, 7.602], [1.581, 9.169, 9.301], [0.216, 0.325, 1.306], [8.079, 0.713, 0.027], [6.951, 7.008, 2.697], [2.171, 5.205, 5.229], [3.505, 9.888, 4.683], [8.165, 3.839, 6.011], [6.896, 4.189, 3.73], [5.081, 2.02, 4.431], [6.51, 6.508, 5.391], [9.898, 5.284, 0.022], [4.603, 3.485, 1.739], [6.32, 10.101, 5.512], [1.352, 4.219, 2.57], [0.619, 9.907, 5.567], [2.663, 1.986, 1.043], [5.079, 6.378, 0.695], [5.048, 4.211, 6.286], [1.648, 1.744, 8.2], [6.765, 8.422, 10.051], [9.681, 7.954, 9.646], [4.016, 7.167, 3.492], [2.813, 8.245, 1.508], [1.039, 7.318, 3.692], [1.571, 6.389, 8.021], [8.616, 8.254, 4.746], [8.964, 5.437, 3.844], [5.281, 1.157, 9.882]]}}, "structure_relaxed_by_dft": {"cubic_cell_side_angstrom": 10.242, "positions_angstrom": {"B": [[8.441, 9.245, 2.147], [0.041, 5.075, 7.354], [2.829, 9.603, 7.231], [5.354, 1.704, 7.221], [4.329, 8.702, 9.271], [4.77, 8.375, 6.594]], "Ca": [[5.737, 10.04, 2.163], [6.799, 3.62, 9.119], [3.498, 4.059, 9.232]], "N": [[5.638, 6.844, 3.891], [0.5, 5.205, 8.734], [5.47, 3.343, 3.274], [2.298, 9.571, 5.858], [3.792, 6.863, 1.79], [0.413, 4.055, 1.103], [4.852, 9.118, 5.36], [1.716, 0.863, 1.714], [0.833, 7.844, 8.491], [1.108, 5.624, 6.487], [7.595, 5.413, 2.735], [5.199, 4.674, 0.634], [5.075, 2.574, 6.071], [0.319, 5.775, 3.339], [8.118, 8.163, 8.785], [7.944, 2.495, 6.879], [5.214, 7.29, 9.396], [4.979, 2.103, 8.531], [7.749, 9.52, 0.899], [3.024, 8.748, 10.176], [6.232, 0.83, 4.151], [0.068, 2.274, 8.563], [3.166, 6.091, 8.315], [6.51, 4.736, 5.482], [7.663, 9.094, 5.925], [5.417, 9.653, 9.828], [1.719, 3.756, 4.298], [9.768, 0.029, 6.853], [8.241, 6.612, 5.023], [9.478, 6.762, 0.54], [8.547, 3.807, 4.339], [2.576, 6.694, 4.327], [3.449, 1.345, 4.344], [7.877, 8.381, 3.16], [5.542, 7.144, 6.67], [9.339, 1.555, 0.789], [0.219, 9.423, 0.023], [8.113, 0.526, 8.614], [2.094, 0.126, 8.212], [2.855, 3.61, 1.828], [4.392, 1.821, 1.02], [3.952, 8.827, 7.711], [0.095, 8.453, 4.711], [6.378, 7.376, 1.185]], "O": [[2.281, 2.311, 9.643], [9.568, 9.904, 2.517], [6.746, 1.68, 0.301], [5.331, 4.812, 7.812], [1.405, 8.078, 2.275], [3.649, 8.928, 3.157], [3.715, 4.873, 5.725], [2.105, 2.372, 6.713], [8.768, 4.041, 9.887], [5.954, 0.506, 6.944], [9.003, 4.861, 6.954], [0.767, 1.135, 4.765]], "Si": [[9.933, 2.876, 10.208], [2.011, 2.175, 5.016], [4.737, 6.419, 8.001], [8.363, 9.407, 7.571], [9.077, 1.523, 7.602], [1.583, 9.166, 9.307], [0.219, 0.327, 1.315], [8.072, 0.72, 0.037], [6.951, 7.002, 2.691], [2.175, 5.213, 5.234], [3.499, 9.885, 4.674], [8.168, 3.836, 6.009], [6.91, 4.173, 3.716], [5.077, 2.013, 4.42], [6.518, 6.505, 5.386], [9.888, 5.282, 0.029], [4.604, 3.489, 1.737], [6.309, 10.076, 5.496], [1.362, 4.227, 2.574], [0.607, 9.921, 5.561], [2.66, 1.998, 1.046], [5.071, 6.375, 0.692], [5.056, 4.208, 6.275], [1.634, 1.741, 8.196], [6.753, 8.412, 10.041], [9.677, 7.949, 9.644], [4.017, 7.158, 3.493], [2.81, 8.23, 1.504], [1.036, 7.321, 3.696], [1.583, 6.377, 8.04], [8.614, 8.25, 4.739], [8.965, 5.427, 3.83], [5.28, 1.158, 9.877]]}}, "run_times": ["melt and quench on the learned potential PET-MAD-S 1.6, 6 runs (98 to 100 atoms): 6,685 to 7,500 s each on 4 vCPUs (AMD EPYC).", "r²SCAN+rVV10 relaxation in VASP, 6 runs (98 to 100 atoms): 194 to 323 s each on 16 vCPUs (AMD EPYC, Intel Xeon).", "r²SCAN response to a field in VASP, 4 runs (98 to 100 atoms): 521 to 625 s each on 16 vCPUs (AMD EPYC, Intel Xeon).", "r²SCAN+rVV10 force constants in VASP, 4 runs (98 to 100 atoms): 381 to 623 s each on 16 vCPUs (AMD EPYC, Intel Xeon).", "r²SCAN+rVV10 elastic constants in VASP, 6 runs (98 to 100 atoms): 494 to 839 s each on 16 vCPUs (AMD EPYC, Intel Xeon).", "HSE06 levels in VASP, 4 runs (98 to 100 atoms): 93 to 380 s each on 16 vCPUs (AMD EPYC).", "r²SCAN optical spectrum in VASP, 4 runs (98 to 100 atoms): 316 to 538 s each on 16 vCPUs (AMD EPYC, Intel Xeon)."]}